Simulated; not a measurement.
{"formula": "InSn2Bi", "space_group": "I4/mmm", "property": "Mössbauer parameters", "of": {"nucleus": "119Sn"}, "method": {"name": "r²SCAN+rVV10", "program": "dft", "known_error": "In our tests its isomer shifts missed 27 measured ones by 0.12 mm/s on average, and its splittings were typically a quarter off, and too large for tin(II)."}, "notes": ["The parameters are for atoms at rest. Velocities are for the γ ray of 23.87 keV. The splitting has the sign of eQVzz, for the excited level's tabulated quadrupole moment Q of −132 mb (Stone, IAEA, INDC(NDS)-0833, 2021).", "The isomer shift is against CaSnO₃ or SnO₂, from the density at the nucleus by a straight line that is fitted to the measured shifts of 27 sites. How well it ranks similar crystals hasn't been tested.", "Spin–orbit coupling is left out, which can move the gradients at and beside In, Sn and Bi. In our tests it moved some heavy elements' by next to nothing, and Bi's in Bi₂Se₃ by over half."], "caution": "The crystal's structure or ground state is in some doubt; see the notes after the results.", "structure": {"cell": {"a": 6.174, "c": 6.148}, "sites": [["In", "2a", 0, 0, 0], ["Sn", "4c", 0, 0.5, 0], ["Bi", "2b", 0, 0, 0.5]], "relaxed_in": "r²SCAN+rVV10", "starting_structure": "a calculated one from the Alexandria database"}, "values": {"sites": {"Sn": {"isomer_shift_mm_per_s": 2.5, "quadrupole_splitting_mm_per_s": -0.47, "Vzz_1e21_V_per_m2": 5.4, "asymmetry": 0.54, "Vzz_axis": "at right angles to c (towards a neighbouring Bi)"}}}, "ground_state": {"method": "r²SCAN+rVV10", "program": "dft", "energy_above_hull_meV_per_atom": 107, "magnetic_order": "none"}, "notes_on_the_results": {"notes": ["At Sn, a coarser mesh of k-points changes the quadrupole splitting by 0.03 mm/s.", "By Löwdin's projections, Sn's valence shell holds 1.53 s and 2.44 p electrons, of which the p orbital along the axis of Vzz holds 0.76 electrons, and the two across it 0.84 each on average. These counts move charge from anions to cations, so they compare only between sites with like neighbours, and to about 0.03 electron. In our tests an imbalance of under 0.2 electron followed the gradient poorly. In a few test crystals an s electron was worth about +3.6 mm/s of shift, and a p electron −0.4.", "The remaining notes are on the crystal's structure and ground state.", "The crystal's relaxation began in space group Cm with 4 atoms in the primitive cell, and ended within 0.03 Å of the higher symmetry of space group I4/mmm.", "Started from a learned potential's guess instead, DFT relaxes the crystal into another form, with space group Cm and 28.47 Å³ per atom, which is 31 meV per atom lower, and which the energy above the hull doesn't count."]}, "run_times": {"this_property": ["r²SCAN+rVV10 single point with electric field gradients, 2 runs (4 atoms): 19 s (15×15×15 k-mesh) and 35 s (8,788 k-points) on 16 vCPUs (AMD EPYC).", "r²SCAN+rVV10 single point (4 atoms, 1,872 k-points): 16 s on 16 vCPUs (AMD EPYC).", "Together these used 19 vCPU-minutes."]}}